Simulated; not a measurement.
{"formula": "PdZn2Al", "space_group": "P4/mmm", "property": "Bader charges", "method": {"name": "r²SCAN, with Bader's analysis of the density", "program": "our DFT code", "known_error": "In our tests on over 100 crystals, our DFT code's and VASP's mean charges of an element differed by 0.01 e in the median, and by about 0.3 e at most, in perchlorates, where our DFT code's match a calculation with all the electrons."}, "notes": ["A Bader charge is not an oxidation state: in a salt it's usually smaller, and in an alloy it also counts how the atoms share the space.", "Our own script averages the atoms' charges, and gives any maximum of the density on a bond between two like atoms of a non-metal or metalloid to those atoms.", "Electrons between the atoms, as in an electride, count as an atom's unless the density has a maximum there."], "structure": {"cell": {"a": 3.777, "c": 3.949}, "sites": [["Pd", "1a", 0, 0, 0], ["Zn", "2e", 0, 0.5, 0.5], ["Al", "1c", 0.5, 0.5, 0]], "relaxed_in": "r²SCAN", "starting_structure": "a calculated one from the Alexandria database"}, "values": {"mean_charges_e": {"Pd": -1.27, "Zn": -0.04, "Al": 1.36}, "mean_basin_volumes_Å3": {"Pd": 20.1, "Zn": 13.6, "Al": 9.0}}, "ground_state": {"method": "r²SCAN", "program": "our DFT code", "energy_above_hull_meV_per_atom": 78, "magnetic_order": "none"}, "run_times": {"this_property": ["Our DFT code, r²SCAN single point with Bader charges (4 atoms, 3,564 k-points): 32 s on 4 vCPUs (Intel Xeon)."]}}